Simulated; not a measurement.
{"subject": "Segregation of Al in place of Si to the Σ3 (111)[1-10] symmetric tilt boundary of NiSi2 (fluorite)", "series": ["Guests in place of Si at the Σ3 (111)[1-10] symmetric tilt boundary of NiSi2 (fluorite), in which the guest changes", "Al in place of Si at the grain boundaries of NiSi2 (fluorite), in which the boundary changes"], "method": "Plane-wave PAW r²SCAN, at a cutoff of 480 eV, with no spin–orbit coupling, zero-point energy or entropy. The periodic cell has 210 sites and one guest for every 0.88 nm² of the boundary, 10.1 Å from its images. Its size is fixed, and its second boundary, whose atoms are held, is 16.4 Å away. The learned potential PET-MAD proposed forms at the boundary from 24 starts. r²SCAN relaxed 2 of those forms, mostly the likeliest to be lowest. The perfect crystal, in a cell of 96 sites, was searched likewise. Throughout, the perfect crystal included, the guest replaces one Si atom. It may prefer another sort of site, which isn't compared here. A guest beside a vacancy wasn't tried, and a large one may lie lower there. Relaxations ran to 0.015 eV/Å, looser than the program's default, on 4 k-points with a Gaussian smearing of 0.25 eV. Each energy is a single point on 21 k-points, at a smearing of 0.15 eV, with a search for lower electronic states, extrapolated to no smearing. In those the program solves a few k-points and interpolates to the rest, which isn't its default, and the search's trials take a coarser mesh. The other cells' meshes are about as dense. The other methods are such single points on r²SCAN's lowest structures, scaled to their own volume of NiSi2: PBEsol (360 eV, lengths × 1.0007) and RPBE (360 eV, lengths × 1.0174). Neighbours are an element's atoms up to 1.25 times as far as its nearest. A segregation energy is a form's energy less that of the guest's lowest form in the perfect crystal, so a negative one means that the boundary binds it. Whether the guest would dissolve or precipitate isn't tested.", "known_errors": "In our tests on 6 cases in conducting compounds, twice the area moved the lowest segregation energy by 0.03 eV on average (3% of the mean size, and at most 0.05 eV), and the change in the work of separation by 0.02 eV on average (2% of the mean size, and at most 0.03 eV). Harder searches on other potentials found a form over 0.05 eV lower, in the bulk or at the boundary, in 1 of 20 random cases, and on the faces in 1 of 20. The wider cells were of NiAl, RuAl and TiN, the searches were in those, ZrN and TaN, and neither had a silicide or an antisite. ", "lab_check": "Too few measurements could be compared to pass or fail our segregation energies in conducting compounds. Against the only one, a loosely measured free energy in NiAl, r²SCAN bound the guest too strongly, by 438% of the measured size.", "clean_boundary": {"method": "r²SCAN", "crystal": "fluorite", "sigma": 3, "disorientation_deg": 60.0, "energy_J_m2": 0.639, "excess_volume_A": 0.82, "work_of_separation_J_m2": 1.59, "roomiest_hole_radius_A": 2.51, "roomiest_hole_radius_in_the_bulk_A": 2.33, "repeat_in_coincidence_cells": 1, "found_by": "A search of 7,980 trials on interatomic potentials, ranked by the learned PET-MAD, varied the grains' slide, the boundary's number of atoms and its repeat, at the crystal's composition. r²SCAN relaxed the lowest candidates, and this is the lowest of those that ended soundly, or the simplest that ties with it."}, "in_the_perfect_crystal": [{"form": "in place of Si", "r²SCAN": {"site_without_the_guest": {"neighbours": "4 Ni at a mean 2.33 Å and 6 Si at a mean 2.69 Å", "Voronoi_volume_A3": 14.0}, "guest_to_neighbours_A": {"Ni": [2.39, 2.39, 2.39, 2.39], "Si": [2.68, 2.68, 2.68, 2.68, 2.68, 2.68]}, "guest_Voronoi_volume_A3": 14.3, "largest_move_of_the_host_A": 0.06, "guest_Bader_charge_e": 2.2}}], "at_the_boundary": [{"form": "in place of Si, 2.7 Å from the plane (the tightest site)", "such_places_per_nm2": 15.92, "r²SCAN": {"site_without_the_guest": {"neighbours": "4 Ni at a mean 2.32 Å and 6 Si at a mean 2.70 Å", "Voronoi_volume_A3": 13.9}, "guest_to_neighbours_A": {"Ni": [2.35, 2.35, 2.35, 2.5], "Si": [2.63, 2.63, 2.63, 2.73, 2.73, 2.74]}, "guest_Voronoi_volume_A3": 14.3, "largest_move_of_the_host_A": 0.09, "guest_Bader_charge_e": 2.2, "segregation_energy_eV": 0.57}}, {"form": "in place of Si, 1.2 Å from the plane (the roomiest site)", "such_places_per_nm2": 15.92, "r²SCAN": {"site_without_the_guest": {"neighbours": "3 Ni at a mean 2.37 Å and 4 Si at a mean 2.58 Å", "Voronoi_volume_A3": 17.7}, "guest_to_neighbours_A": {"Si": [2.45, 2.65, 2.66, 2.66], "Ni": [2.45, 2.45, 2.45]}, "guest_Voronoi_volume_A3": 18.9, "largest_move_of_the_host_A": 0.11, "guest_Bader_charge_e": 1.95, "segregation_energy_eV": 1.01}}], "lowest_form": {"segregation_energy_eV": {"r²SCAN": 0.57, "PBEsol": 0.47, "RPBE": 0.38}, "agreement": "The methods agree on the sign. In r²SCAN, PBEsol and RPBE the guest prefers the bulk. They span 0.19 eV, or 33% of the largest."}, "cohesion": {"method": "The cell is parted at the weakest cut that was found for the clean boundary (others may be as weak) by 13 Å of vacuum, with a dipole correction, and relaxed. The change in the work of separation is the guest's energy on the faces less that in its lowest form at the boundary (Rice and Wang's measure), so a positive one strengthens it and a negative one embrittles it. This is ideal brittle parting, with no plasticity, and it matters only as far as the guest gathers there. r²SCAN relaxed 3 of the potential's forms on the faces.", "lab_check": "Too few measurements could be compared to pass or fail our changes to cohesion in conducting compounds. r²SCAN had the right sign for 0 of 2 guests that mechanical tests find to strengthen NiAl's boundaries, or for 2 of 2 with the guest left where the cut finds it. No other compound was checked.", "with_the_guest_in_its_lowest_form_on_or_just_under_either_face": {"form": "in place of Si, 3.0 Å beneath the outermost plane of a face that ends in Si", "r²SCAN": {"site_without_the_guest": {"neighbours": "4 Ni at a mean 2.32 Å and 6 Si at a mean 2.71 Å", "Voronoi_volume_A3": 14.0}, "guest_to_neighbours_A": {"Ni": [2.36, 2.4, 2.4, 2.4], "Si": [2.69, 2.69, 2.69, 2.69, 2.69, 2.69]}, "guest_Voronoi_volume_A3": 14.4, "largest_move_of_the_host_A": 0.11, "guest_Bader_charge_e": 2.2, "change_in_work_function_eV": 0.01, "segregation_energy_eV": -0.01}, "change_in_work_of_separation_eV_per_guest": {"r²SCAN": -0.58, "PBEsol": -0.49, "RPBE": -0.43}, "at_this_coverage": {"r²SCAN": {"J_m2": -0.11, "percent_of_the_clean_work": -6.6}}, "agreement": "The methods agree on the sign. In r²SCAN, PBEsol and RPBE it lowers the work of separation of the boundary. They span 0.15 eV, or 26% of the largest."}, "with_the_guest_left_where_that_cut_finds_it": "That cut misses the guest, which stays 1.4 Å under a face."}, "structure": {"about": "The lowest form at the boundary, relaxed in r²SCAN, in Å, from the guest outwards. The boundary is normal to z.", "cell": [[9.521, -3.298, 0.0], [7.617, 6.597, 0.0], [0.0, 0.0, 32.734]], "atoms": "Al 0.00 0.00 0.00; Ni 1.96 -1.14 0.61; Ni 0.00 2.27 0.61; Ni -1.96 -1.13 0.61; Ni 0.00 0.01 -2.50; Si 0.00 -2.19 1.45; Si 1.90 1.09 1.45; Si -1.90 1.10 1.45; Si -1.90 -1.09 -1.63; Si 1.90 -1.09 -1.63; Si 0.00 2.20 -1.63; Si 1.91 3.30 0.01; Si 1.90 -3.31 0.01; Si -3.82 0.00 0.01; Si -1.90 3.31 0.01; Si 3.82 -0.01 0.01; Si -1.92 -3.30 0.01; Si 0.00 -2.20 -3.18; Si -1.90 1.11 -3.18; Si 1.91 1.11 -3.18; Ni 3.80 2.18 0.59; Ni -3.79 2.20 0.59; Ni -0.01 -4.39 0.59; Si -1.91 1.10 3.85; Si 0.00 -2.20 3.85; Si 1.91 1.10 3.85; Ni -1.90 -3.29 -2.45; Ni 1.90 -3.30 -2.45; Ni -3.81 0.01 -2.45; Ni 3.81 0.00 -2.45; Ni -1.90 3.30 -2.45; Ni 1.91 3.30 -2.45; Si 3.84 -2.21 1.47; Si -3.84 -2.22 1.47; Si 0.00 4.43 1.47; Si 0.00 -4.39 -1.64; Si -3.80 2.20 -1.64; Si 3.81 2.20 -1.64; Si 0.00 0.01 -4.78; Ni 0.00 2.20 4.74; Ni -1.90 -1.10 4.74; Ni 1.90 -1.10 4.74; Si 0.00 0.00 5.31; Si -3.80 -2.19 -3.16; Si 3.81 -2.19 -3.16; Si 0.00 4.40 -3.16; Ni -5.71 -1.10 0.58; Si 0.00 4.40 3.86; Si -3.81 -2.20 3.86; Si 3.81 -2.20 3.86; Ni 0.00 -2.20 -5.53; Ni -1.91 1.11 -5.53; Ni 1.91 1.11 -5.53; Si 5.71 1.10 1.46; Si -5.71 -1.09 -1.65; Si -1.90 -3.29 -4.75; Si -3.80 0.01 -4.75; Si 1.91 -3.29 -4.75; Si -1.90 3.30 -4.75; Si 3.81 0.01 -4.75; Si 1.91 3.30 -4.75; Ni -3.81 2.20 4.74; Ni 3.81 2.20 4.74; Ni 0.00 -4.40 4.74; Si -1.90 3.29 5.31; Si 1.90 3.29 5.32; Si 3.81 0.00 5.31; Si -3.81 0.00 5.32; Si -1.90 -3.30 5.32; Si 1.90 -3.30 5.32; Si 5.72 1.10 -3.17; Si -1.90 -1.09 -6.29; Si 1.91 -1.09 -6.29; Si 0.00 2.21 -6.29; Si 5.71 1.10 3.86; Ni -3.80 -2.19 -5.52; Ni 3.81 -2.19 -5.52; Ni 0.00 4.40 -5.52; Si -1.90 -1.09 6.97; Si 1.91 -1.09 6.97; Si 0.00 2.20 6.97; Ni -5.71 -1.10 4.74; Si 0.00 -4.40 -6.29; Si -3.81 2.21 -6.29; Si 3.82 2.21 -6.29; Ni 0.00 0.01 7.77; Ni 5.72 1.11 -5.52; Si 0.01 -2.19 -7.88; Si -1.90 1.11 -7.88; Si 1.91 1.11 -7.88; Si 0.00 -4.39 6.97; Si -3.80 2.21 6.97; Si 3.81 2.21 6.97; Si -5.71 -1.09 -6.28; Ni -1.90 -3.29 7.77; Ni -3.80 0.01 7.77; Ni 1.91 -3.29 7.77; Ni -1.90 3.30 7.77; Ni 3.81 0.01 7.77; Ni 1.91 3.30 7.77; Si 0.01 -2.19 8.49; Si -1.90 1.11 8.49; Si 1.91 1.11 8.49; Ni -1.90 -1.09 -8.60; Ni 1.91 -1.09 -8.60; Ni 0.01 2.21 -8.60; Si -3.80 -2.19 -7.87; Si 3.81 -2.19 -7.87; Si 0.01 4.41 -7.87; Si -5.71 -1.09 6.97; Si 0.01 0.01 -9.40; Si -3.80 -2.19 8.49; Si 3.81 -2.19 8.49; Si 0.01 4.40 8.49; Ni 0.01 -4.39 -8.60; Ni -3.81 2.21 -8.60; Ni 3.82 2.21 -8.60; Si 5.72 1.11 -7.87; Si 0.01 0.01 10.07; Si -1.90 -3.29 -9.40; Si 1.91 -3.29 -9.40; Si -3.80 0.01 -9.40; Si 3.81 0.01 -9.40; Si -1.90 3.31 -9.40; Si 1.91 3.31 -9.40; Si 5.72 1.11 8.49; Ni -5.71 -1.09 -8.59; Si -1.90 -3.29 10.08; Si -3.80 0.01 10.08; Si 1.91 -3.29 10.08; Si -1.90 3.31 10.08; Si 3.81 0.01 10.08; Si 1.91 3.31 10.08; Ni 0.00 -2.19 10.84; Ni -1.90 1.11 10.84; Ni 1.91 1.11 10.84; Si -1.90 -1.08 -11.05; Si 1.91 -1.08 -11.05; Si 0.01 2.22 -11.05; Ni 0.01 0.02 -11.63; Ni -3.80 -2.19 10.84; Ni 3.81 -2.19 10.84; Ni 0.00 4.41 10.84; Si -1.90 -1.09 11.61; Si 1.91 -1.09 11.61; Si 0.00 2.21 11.61; Si 0.01 -4.38 -11.05; Si -3.80 2.22 -11.05; Si 3.82 2.22 -11.05; Ni -1.89 -3.28 -11.63; Ni -3.80 0.02 -11.63; Ni 1.91 -3.28 -11.63; Ni 3.82 0.02 -11.63; Ni -1.90 3.31 -11.63; Ni 1.91 3.32 -11.63; Ni 5.72 1.11 10.84; Si 0.00 -4.39 11.61; Si -3.81 2.21 11.61; Si 3.81 2.21 11.61; Si -5.70 -1.08 -11.05; Si 0.01 -2.18 -12.51; Si -1.90 1.11 -12.51; Si 1.91 1.11 -12.51; Si -5.71 -1.09 11.61; Si -3.80 -2.18 -12.51; Si 3.82 -2.18 -12.51; Si 0.01 4.41 -12.51; Si 0.00 -2.19 13.19; Si -1.90 1.11 13.19; Si 1.91 1.11 13.19; Si 5.72 1.11 -12.51; Si -3.81 -2.19 13.19; Si 3.81 -2.19 13.19; Si 0.00 4.41 13.19; Ni -1.90 -1.09 13.92; Ni 1.91 -1.09 13.92; Ni 0.00 2.21 13.92; Si 5.72 1.11 13.19; Ni 0.00 -4.39 13.92; Ni -3.80 2.21 13.92; Ni 3.81 2.21 13.92; Si 0.00 0.01 14.72; Si 0.01 -2.18 -14.91; Si -1.90 1.11 -14.91; Si 1.91 1.11 -14.91; Ni -5.71 -1.09 13.92; Si -1.90 -3.29 14.72; Si 1.91 -3.29 14.72; Si -3.80 0.01 14.72; Si 3.81 0.01 14.72; Si -1.90 3.31 14.72; Si 1.91 3.31 14.72; Si -3.80 -2.18 -14.91; Si 3.82 -2.18 -14.91; Si 0.01 4.41 -14.91; Ni 0.01 0.02 -15.79; Si 5.72 1.11 -14.91; Ni -1.90 -3.28 -15.79; Ni 1.91 -3.28 -15.79; Ni -3.80 0.02 -15.79; Ni 3.82 0.02 -15.79; Ni -1.90 3.32 -15.79; Ni 1.91 3.32 -15.79; Si -1.90 -1.08 -16.36; Si 1.91 -1.08 -16.36; Si 0.01 2.22 -16.36; Si 0.01 -4.38 -16.36; Si -3.80 2.22 -16.36; Si 3.82 2.22 -16.36; Si -5.70 -1.08 -16.36"}, "run_times": ["relaxations with the learned potential PET-MAD, which propose the guest's sites, 3 runs (96 to 210 atoms): 80 to 171 s each on 16 vCPUs (AMD EPYC, Intel Xeon).", "r²SCAN relaxation, 2 runs (96 atoms): 52 to 133 s each on 8 vCPUs (AMD EPYC, Intel Xeon).", "r²SCAN single point, with a search for lower electronic states, in the DFT code, 2 runs (96 atoms): 416 to 661 s each on 8 vCPUs (AMD EPYC).", "PBEsol stresses of the perfect crystal, for its lattice, in the DFT code (3 atoms): 6 s on 16 vCPUs (AMD EPYC).", "PBEsol single point, with a search for lower electronic states, in the DFT code, 2 runs (96 atoms): 155 to 628 s each on 8 vCPUs (AMD EPYC, Intel Xeon).", "RPBE stresses of the perfect crystal, for its lattice, in the DFT code (3 atoms): 6 s on 16 vCPUs (AMD EPYC).", "RPBE single point, with a search for lower electronic states, in the DFT code, 2 runs (96 atoms): 210 to 228 s each on 8 vCPUs (AMD EPYC, Intel Xeon).", "r²SCAN relaxation, 2 runs (210 atoms): 12 to 20 s each on one H200.", "r²SCAN relaxation, 6 runs (210 atoms): 135 to 280 s each on 16 vCPUs (AMD EPYC, AMD EPYC 9755, Intel Xeon, Intel Xeon 6975P-C).", "r²SCAN single point, with a search for lower electronic states, in the DFT code, in which at least one calculation stopped for want of memory (210 atoms): 977 s on 16 vCPUs (AMD EPYC).", "r²SCAN single point, with a search for lower electronic states, in the DFT code, 2 runs (210 atoms): 56 to 86 s each on one H200.", "r²SCAN single point, with a search for lower electronic states, in the DFT code, 4 runs (210 atoms): 59 to 115 s each on one H100.", "PBEsol single point, with a search for lower electronic states, in the DFT code, 2 runs (210 atoms): 27 to 31 s each on one H100.", "PBEsol single point, with a search for lower electronic states, in the DFT code (210 atoms): 24 s on one H200.", "RPBE single point, with a search for lower electronic states, in the DFT code (210 atoms): 26 s on one H100.", "RPBE single point, with a search for lower electronic states, in the DFT code, 2 runs (210 atoms): 28 to 42 s each on one H200.", "r²SCAN relaxation (210 atoms): 13 s on one H100.", "PBEsol single point, with a search for lower electronic states, in the DFT code, 2 runs (210 atoms): 701 to 751 s each on 16 vCPUs (AMD EPYC, Intel Xeon).", "RPBE single point, with a search for lower electronic states, in the DFT code, 2 runs (210 atoms): 771 to 958 s each on 16 vCPUs (AMD EPYC, Intel Xeon 6975P-C)."]}